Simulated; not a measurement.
{"formula": "C6H8N6", "space_group": "C2/c", "property": "relaxed structure and formation energy", "method": {"name": "r²SCAN+rVV10", "program": "dft", "known_error": "On molecular and organic crystals with hydrogen in our tests, none with a Hubbard U, it put 14 formation energies 0.1 eV per atom below their measured enthalpies, and made volumes 5% too small, on average. Its competing phases and elements may have used any of our builds. Put on one zero, their energies agreed within 0.13 meV per atom in nine of ten, but about one magnetic run in fifty ended in another state."}, "notes": ["The hull is built from a list of measured and predicted phases of these elements, in the same method. Most of those were relaxed by a learned potential and then loosely by DFT, which in a few left the potential's cell as it was.", "The formation energy leaves out zero-point energy, which matters with so much hydrogen.", "The cohesive energy is relative to free atoms, and not to free molecules.", "An organic compound can lie far above the hull and still keep, since its bonds change only over high barriers.", "The groups are judged by their atoms' distances, and leave out bonds to metals.", "A label such as C1 counts that element's sites, in the structure's order.", "The formation energy is relative to graphite, H₂ molecules and N₂ molecules.", "Our list of phases has no other structure of this formula, so none was compared.", "In a crystal of molecules, the gap in r²SCAN+rVV10 was typically 35 to 45% narrower than by G₀W₀ in our tests."], "structure": {"cell": {"a": 14.903, "b": 6.801, "c": 6.8, "beta": 92.28}, "sites": [["C", "8f", 0.0453, 0.0212, 0.0356], ["C", "8f", 0.1054, 0.3298, 0.5781], ["C", "8f", 0.1638, 0.1634, 0.1357], ["H", "8f", 0.0544, 0.3758, 0.4695], ["H", "8f", 0.0889, 0.3853, 0.7228], ["H", "8f", 0.1715, 0.3822, 0.5395], ["H", "8f", 0.2115, 0.2766, 0.1801], ["N", "8f", 0.0794, 0.2005, 0.0672], ["N", "8f", 0.1084, 0.1163, 0.5828], ["N", "8f", 0.1844, 0.0258, 0.6479]], "relaxed_in": "r²SCAN+rVV10", "before_relaxation": {"source": "a measured one from the Crystallography Open Database", "space_group": "C2/c", "cell": {"a": 15.068, "b": 6.881, "c": 7.017, "beta": 93.52}, "sites": [["C", "8f", 0.0455, 0.0212, 0.0358], ["C", "8f", 0.105, 0.3265, 0.5782], ["C", "8f", 0.1631, 0.1613, 0.1335], ["H", "8f", 0.0462, 0.3695, 0.5277], ["H", "8f", 0.1166, 0.3773, 0.7078], ["H", "8f", 0.1504, 0.3749, 0.4961], ["H", "8f", 0.2043, 0.2614, 0.1689], ["N", "8f", 0.0789, 0.1993, 0.0654], ["N", "8f", 0.1077, 0.1143, 0.5827], ["N", "8f", 0.1839, 0.0245, 0.6473]]}}, "values": {"formation_energy_eV_per_atom": -0.006, "energy_above_hull_meV_per_atom": 211, "cohesive_energy_eV_per_atom": 4.69, "band_gap_eV": 3.76, "gap_is_direct": false, "least_direct_gap_eV": 3.87, "density_g_per_cm3": 1.58, "volume_Å3_per_atom": 8.61, "magnetic_order": "none", "covalent_groups_of_non_metals_per_formula_unit": {"C6H8N6": 1}, "dimensions_of_bonding": 0, "is_polar": false, "nearest_neighbours_Å": {"C–H": 1.08, "C–N": 1.32, "N–N": 1.35}, "neighbours": {"C1": "2 N at 1.34 and 1.36 Å and 1 C at 1.45 Å", "C2": "3 H (1 at 1.08 and 2 at 1.09 Å) and 1 N at 1.45 Å", "C3": "1 H at 1.08 Å and 2 N at 1.32 and 1.35 Å (N–C–N 114°)", "H1, H2, H3 and H4": "1 C at 1.08 to 1.09 Å", "N1": "2 C at 1.34 and 1.35 Å (103° apart)", "N2": "1 N at 1.35 Å and 2 C at 1.36 and 1.45 Å", "N3": "1 C at 1.32 Å and 1 N at 1.35 Å (C–N–N 103°)"}, "lowest_mixture_of_other_formulas": [{"formula": "C3H6N6", "space_group": "P2_1/c", "share_of_atoms": 0.625, "formation_energy_eV_per_atom": -0.23}, {"formula": "NH3", "space_group": "P2_13", "share_of_atoms": 0.2, "formation_energy_eV_per_atom": -0.365, "structure_is_from": "the Materials Project"}, {"formula": "C", "share_of_atoms": 0.175}], "energy_above_that_mixture_meV_per_atom": 211}, "measured": ["Measured at 173 K: a = 15.068 Å, b = 6.881 Å, c = 7.017 Å and β = 93.52° (Poyatos et al., Organometallics, 2008; COD 4071183). The relaxed volume is 5.2% smaller. In the measured cell, the relaxed fractional coordinates put every atom but H within 0.03 Å of its measured place, and every H within 0.44 Å. A measured place of H is often rough, above all where it was found with X-rays, which hardly see H and put it too near the atom that it is bonded to.", "Measured: volume 9.93 Å³/atom (223 K, diffraction).", "Measured: volume 9.08 Å³/atom (173 K, diffraction)."], "notes_on_the_results": {"notes": ["DFT reaches this structure both by itself and after a learned potential has taken the relaxation's first steps. No distortion of lower symmetry was looked for, except any that an order of spins or orbitals brings, so the crystal may be unstable against one.", "Its volume ends 5% smaller than in the measured structure from which it began. The calculation leaves out thermal and zero-point expansion.", "The strongest bonds, judged by their lengths, form separate C₆H₈N₆ groups, and the shortest contact between those is H–N at 2.33 Å. Between atoms other than H it is C–N at 3.20 Å.", "No moments survive from a start with parallel spins.", "The band gap is indirect, from the zone-boundary point k = (1, 0, −0.5) to the zone-boundary point k = (0.5, 0.5, −0.5). The least direct gap lies at the zone-boundary point k = (0.5, 0.5, −0.5). Here k is in the reciprocal axes of the conventional cell."]}, "run_times": {"relaxation_and_ground_state": ["The learned potential PET-MAD, first guess at the structure, which DFT may not use (40 atoms): 25 s on 4 vCPUs (AMD EPYC).", "r²SCAN+rVV10 single point, 2 runs (40 atoms, spin-polarised): 5 s (32 k-points) and 9 s (36 k-points) on 16 vCPUs (AMD EPYC).", "r²SCAN+rVV10 relaxation, 5 runs (40 atoms): from 7 s (36 k-points, 2 steps) to 14 s (32 k-points, 13 steps) on 16 vCPUs (AMD EPYC), summing to 53 s.", "r²SCAN+rVV10 single point with band energies, 2 runs (40 atoms, 36 k-points): 9 s (bands at 46 k-points) and 10 s (bands at 67 k-points) on 16 vCPUs (AMD EPYC).", "Together these used 25 vCPU-minutes."]}}